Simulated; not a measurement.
{"material": "amorphous Hf₅₁Si₂₇Nb₂₂ oxide", "family": "amorphous high-κ oxides", "design": {"base": "Hf", "second": "Nb", "second_percent": 22, "third": "Si", "third_percent": 27, "fourth": null, "fourth_percent": 0, "nitrogen": 0}, "nominal_atomic_percent": {"Hf": 16.4, "Nb": 7.07, "O": 67.85, "Si": 8.68}, "method": "One cell of this glass, which learned potentials quenched from the melt and DFT then relaxed. One cell's values scatter about the glass's. Springs kept the hot anions from pairing. So fast a quench leaves more disorder than a real glass has, and the composition may really crystallise or unmix. VASP then calculated the cells in r²SCAN+rVV10 at one k-point, without spin. A cell counts as relaxed if no force is over 0.15 eV/Å. A learned potential proposes how the ions follow a strain or a field, and directions in which it slides are pinned. That can leave one cell's modulus a fifth too high. The moduli are Voigt's averages, an upper bound. Neighbours are counted within 1.32 times the cation's usual distance to its three nearest anions, and their means are over the cations. The mean bond length averages each kind of bond's median. The formation energy is from the elements' crystals and molecules, whose runs had their own cutoff and k-meshes, with no correction. The electrons' responses are plain r²SCAN's. The spectrum is of independent electrons on a finer mesh, with the empty bands raised by HSE06's shift. Tauc's line is fitted where α is 30,000 to 200,000 per cm, and no gap is given where it ends well below the cells' lowest transitions. The index is at 633 nm, from ε∞ in a finite field, with that spectrum's dispersion.", "check_against_measurements": {"summary": "Against measurements on dense films and bulk glasses of oxides and oxynitrides, this method's mean error, and its root-mean-square error in a change, were: density 1% low and 5% (45 cases); Young's modulus 18% low and 21% (29 cases); index 1% high and 3% (34 cases); dielectric constant κ 3% low and 37% (76 cases); Tauc gap 13% low and 23% (31 cases, and 1 with no value). Over amorphous materials of all sorts, they were 1% high and 2% for 50 bond lengths, and 1% high and 13% for 53 coordination numbers. No formation energy or thermal conductivity was compared.", "properties": {"density": {"bar": "met", "least_change_taken_as_resolved": "12%"}, "Young's modulus": {"bar": "missed, with an error in a change of 21% (23% among films), against a bar of 11% and 64% for predicting no change", "least_change_taken_as_resolved": "26%"}, "refractive index": {"bar": "missed, with an error in a change of 4.1% among films, against a bar of 3.5% and 19% for predicting no change", "least_change_taken_as_resolved": "7%"}, "dielectric constant κ": {"bar": "missed, with an error in a change of 37% (45% among films), against a bar of 15% and 90% for predicting no change", "least_change_taken_as_resolved": "57%"}, "Tauc gap": {"bar": "missed, with an error in a change of 23%, against a bar of 9% and 39% for predicting no change", "least_change_taken_as_resolved": "26%"}, "mean bond length": {"bar": "missed, with an error in a change of 2.7% among films, against a bar of 2% and 22% for predicting no change", "least_change_taken_as_resolved": "4%"}, "mean coordination number": {"bar": "missed, with an error in a change of 13% (15% among films), against a bar of 10% and 69% for predicting no change", "least_change_taken_as_resolved": "17%"}}}, "atoms_in_the_cell": {"Hf": 16, "Nb": 6, "O": 65, "Si": 9}, "density_g_per_cm3": 6.293, "youngs_modulus_gpa": 115.771, "mean_coordination": 5.419, "mean_bond_length_angstrom": 1.962, "formation_energy_ev_per_atom": -3.31, "bulk_modulus_gpa": 87.513, "shear_modulus_gpa": 45.24, "failures": [], "structure_from_the_learned_potential": {"cubic_cell_side_angstrom": 10.768, "positions_angstrom": {"Hf": [[3.801, 9.175, 5.219], [2.054, 9.608, 8.081], [0.332, 2.9, 0.532], [8.637, 0.646, 0.176], [3.683, 9.007, 0.915], [7.808, 9.323, 7.968], [8.045, 2.208, 2.919], [6.025, 3.148, 10.748], [8.773, 5.654, 1.837], [0.008, 2.822, 5.613], [8.194, 4.762, 4.861], [7.51, 5.718, 8.641], [7.284, 2.772, 7.445], [4.969, 2.053, 5.492], [4.533, 7.578, 8.643], [2.669, 2.247, 8.275]], "Nb": [[10.425, 0.867, 8.112], [5.203, 0.482, 9.024], [4.564, 0.944, 2.681], [2.881, 4.963, 10.702], [7.266, 9.28, 2.06], [0.816, 0.002, 1.719]], "O": [[7.502, 9.648, 0.23], [6.559, 3.963, 8.941], [10.103, 1.654, 1.831], [0.343, 6.631, 7.586], [4.683, 7.222, 0.92], [4.104, 6.123, 5.553], [0.305, 7.765, 9.834], [3.701, 2.563, 3.485], [6.505, 3.31, 5.655], [4.658, 10.353, 10.538], [9.09, 2.071, 7.263], [10.171, 10.127, 0.716], [9.052, 2.759, 4.574], [5.955, 6.647, 7.339], [8.23, 9.435, 6.095], [6.71, 6.061, 4.815], [5.558, 8.332, 5.385], [8.013, 4.747, 7.022], [6.281, 7.092, 9.75], [0.07, 9.756, 7.8], [3.602, 5.89, 9.228], [10.282, 4.746, 5.897], [3.126, 10.52, 2.168], [1.917, 9.853, 5.895], [1.309, 3.197, 4.22], [9.372, 5.601, 9.446], [1.458, 0.658, 8.903], [9.409, 5.706, 3.627], [6.824, 1.416, 9.534], [1.809, 6.345, 0.684], [8.709, 7.628, 8.376], [5.454, 9.704, 2.296], [10.043, 1.838, 9.864], [1.564, 8.823, 1.208], [1.045, 0.29, 3.623], [10.712, 0.752, 5.93], [4.291, 0.246, 4.717], [2.93, 5.168, 3.47], [5.06, 1.767, 1.186], [1.62, 1.198, 0.68], [3.584, 0.294, 7.896], [8.114, 8.527, 3.643], [8.096, 0.169, 2.313], [5.953, 1.229, 7.076], [10.096, 7.169, 1.411], [1.421, 6.464, 5.251], [3.522, 2.793, 6.586], [1.884, 3.624, 9.792], [3.467, 8.359, 7.126], [9.919, 4.318, 1.026], [7.677, 2.379, 0.897], [3.063, 8.648, 9.67], [4.437, 4.335, 0.625], [9.457, 7.149, 5.682], [5.852, 9.419, 8.344], [10.436, 9.197, 4.594], [7.558, 4.139, 2.941], [0.816, 2.576, 7.469], [8.801, 10.708, 8.902], [6.215, 1.527, 3.627], [1.967, 3.678, 1.643], [7.245, 7.276, 1.562], [3.114, 7.87, 3.871], [4.409, 2.268, 9.42], [6.864, 5.139, 0.454]], "Si": [[10.134, 6.895, 8.85], [0.644, 10.385, 5.028], [0.024, 6.267, 6.027], [2.869, 6.385, 4.514], [2.457, 3.64, 3.191], [6.155, 6.622, 0.55], [9.008, 8.553, 4.973], [0.663, 7.531, 0.655], [5.619, 6.749, 5.716]]}}, "structure_relaxed_by_dft": {"cubic_cell_side_angstrom": 10.748, "positions_angstrom": {"Hf": [[3.8, 9.161, 5.207], [2.034, 9.572, 8.078], [0.341, 2.896, 0.532], [8.61, 0.644, 0.15], [3.66, 8.977, 0.939], [7.781, 9.295, 7.948], [8.048, 2.199, 2.901], [6.018, 3.149, 10.732], [8.752, 5.64, 1.846], [10.748, 2.822, 5.624], [8.174, 4.741, 4.872], [7.488, 5.7, 8.637], [7.264, 2.753, 7.449], [4.971, 2.047, 5.481], [4.526, 7.572, 8.64], [2.665, 2.252, 8.265]], "Nb": [[10.402, 0.863, 8.092], [5.176, 0.476, 9.019], [4.566, 0.932, 2.681], [2.887, 4.958, 10.689], [7.254, 9.254, 2.037], [0.816, 0.012, 1.709]], "O": [[7.48, 9.607, 0.202], [6.516, 3.956, 8.918], [10.101, 1.66, 1.84], [0.353, 6.657, 7.552], [4.655, 7.186, 0.919], [4.086, 6.153, 5.552], [0.301, 7.752, 9.82], [3.705, 2.561, 3.484], [6.512, 3.289, 5.635], [4.631, 10.321, 10.538], [9.083, 2.096, 7.236], [10.156, 10.128, 0.671], [9.042, 2.748, 4.56], [5.959, 6.654, 7.329], [8.214, 9.432, 6.078], [6.69, 6.045, 4.798], [5.569, 8.34, 5.371], [7.988, 4.728, 7.018], [6.27, 7.087, 9.74], [0.047, 9.722, 7.792], [3.602, 5.865, 9.212], [10.26, 4.739, 5.917], [3.106, 10.508, 2.168], [1.922, 9.84, 5.895], [1.315, 3.199, 4.239], [9.371, 5.576, 9.41], [1.456, 0.644, 8.87], [9.415, 5.667, 3.631], [6.816, 1.426, 9.511], [1.794, 6.324, 0.693], [8.692, 7.612, 8.359], [5.434, 9.671, 2.294], [10.03, 1.827, 9.843], [1.544, 8.807, 1.223], [1.044, 0.3, 3.619], [10.691, 0.748, 5.931], [4.287, 0.252, 4.707], [2.952, 5.159, 3.458], [5.074, 1.751, 1.185], [1.626, 1.187, 0.646], [3.577, 0.29, 7.897], [8.111, 8.516, 3.619], [8.079, 0.171, 2.278], [5.935, 1.216, 7.071], [10.056, 7.173, 1.42], [1.404, 6.467, 5.203], [3.53, 2.799, 6.587], [1.886, 3.62, 9.781], [3.479, 8.364, 7.118], [9.902, 4.316, 1.018], [7.684, 2.384, 0.881], [3.048, 8.618, 9.666], [4.444, 4.333, 0.651], [9.412, 7.126, 5.661], [5.832, 9.402, 8.348], [10.431, 9.169, 4.599], [7.534, 4.128, 2.935], [0.817, 2.571, 7.469], [8.761, 10.704, 8.855], [6.221, 1.503, 3.622], [1.958, 3.661, 1.652], [7.221, 7.252, 1.567], [3.117, 7.871, 3.833], [4.397, 2.269, 9.421], [6.873, 5.124, 0.432]], "Si": [[10.119, 6.885, 8.823], [0.65, 10.369, 5.022], [0.02, 6.265, 5.998], [2.863, 6.387, 4.487], [2.459, 3.633, 3.197], [6.133, 6.596, 0.554], [8.989, 8.544, 4.959], [0.652, 7.513, 0.664], [5.615, 6.754, 5.705]]}}, "run_times": ["melt and quench on the learned potential PET-MAD-S 1.6 (with VASP's single points, to correct its pressure), 6 runs (96 to 103 atoms): 4,176 to 7,255 s each on 4 vCPUs (AMD EPYC, Intel Xeon).", "r²SCAN+rVV10 relaxation in VASP, 6 runs (96 to 103 atoms): 424 to 1,623 s each on 16 vCPUs (AMD EPYC).", "r²SCAN response to a field in VASP, 4 runs (99 to 103 atoms): 2,412 to 3,460 s each on 16 vCPUs (AMD EPYC).", "r²SCAN+rVV10 force constants in VASP, 4 runs (99 to 103 atoms): 585 to 2,006 s each on 16 vCPUs (AMD EPYC).", "r²SCAN+rVV10 elastic constants in VASP, 6 runs (96 to 103 atoms): 807 to 1,933 s each on 16 vCPUs (AMD EPYC, Intel Xeon).", "HSE06 levels in VASP, 4 runs (99 to 103 atoms): 205 to 342 s each on 16 vCPUs (AMD EPYC).", "r²SCAN optical spectrum in VASP, 4 runs (99 to 103 atoms): 750 to 971 s each on 16 vCPUs (AMD EPYC).", "r²SCAN response to a field in VASP (again, by damped steps, as the Born charges had missed their sum rule) (103 atoms): 3,386 s on 16 vCPUs (AMD EPYC)."]}